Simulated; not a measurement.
{"formula": "CsPuI6", "space_group": "P-1", "property": "orbital make-up of the electronic states", "method": {"name": "r²SCAN+U (U = 1 eV on Pu), with Löwdin's projections of the states", "program": "dft", "known_error": "We haven't tested it with a U on an f shell, and without a U another choice of orbitals often changes a share by 10 to 60% of itself, and typically moves a centre by 0.1 eV, or by 0.3 for an early metal's d and 0.7 for a metal's p."}, "notes": ["The DFT code projects the states on free atoms' orbitals, made orthogonal by Löwdin's method, and our own script averages over energy, so counts and shares are approximate.", "A shell's centre is the mean energy of the middle 80% of its filled states, over all its element's atoms, and its marks are the means around their 10% and 90% points. Its count includes its share of the bonds, so a formally empty shell has one too.", "Energies are from the valence-band top, and states are counted down to −12 eV, or −17 for Cs 5p, Pu 6d and I 5p. A shell may have gaps between its marks, so its centre is a mean and needn't be a level. Weight in a distant band can pull a mark far out, and the centre too.", "The U lowers the filled states of the shell that it acts on and raises the empty ones, so these figures depend on its size.", "In reality the 5f states of Pu are much changed by spin–orbit coupling and by correlation, which are left out, so their figures are only a rough guide.", "The shares of the highest filled and the lowest empty state are means over any states that are degenerate with them. Those within 0.3 eV can differ, since a flatter band nearby can outweigh that state.", "The rest of the states lies in shells that aren't named, such as most elements' outer s, or in no orbital, as between the atoms. Most metals' empty p shells aren't projected on, so their neighbours' counts and shares take in part of that weight.", "The empty d shell of Cs isn't projected on, so the other atoms' shares take in part of that weight.", "The d shell of Pu is wide enough to take in part of the neighbours' states, so its weight in the filled states can be too high.", "These states are calculated without spin–orbit coupling, which would split Cs 5p and I 5p, and could mix or swap the make-up of the band edges.", "The remaining notes are on the crystal's structure and ground state.", "r²SCAN+U can choose the wrong magnetic order, or give one to a crystal that really has none."], "caution": "The crystal's structure or ground state is in some doubt; see the notes after the results.", "structure": {"cell": {"a": 7.009, "b": 7.446, "c": 7.829, "alpha": 100.39, "beta": 96.12, "gamma": 99.78}, "sites": [["Cs", "1a", 0, 0, 0], ["Pu", "1h", 0.5, 0.5, 0.5], ["I", "2i", 0.1843, 0.2492, 0.6239], ["I", "2i", 0.2168, 0.5587, 0.2068], ["I", "2i", 0.4335, 0.8244, 0.7562]], "relaxed_in": "r²SCAN+U (U = 1 eV on Pu)", "starting_structure": "a calculated one from the Alexandria database"}, "values": {"filled_shells": {"Cs 5p": {"electrons_per_atom": 6.0, "centre_eV": -7.63, "lower_mark_eV": -7.7, "upper_mark_eV": -7.6}, "Pu 6d": {"electrons_per_atom": 2.4, "centre_eV": null, "lower_mark_eV": null, "upper_mark_eV": -1.2}, "Pu 5f": {"electrons_per_atom": 5.1, "centre_eV": -1.92, "lower_mark_eV": -2.5, "upper_mark_eV": -0.5}, "I 5p": {"electrons_per_atom": 5.2, "centre_eV": -1.4, "lower_mark_eV": -2.5, "upper_mark_eV": -0.4}}, "shares_within_0.3_eV_of_the_valence_band_top_percent": {"I 5p": 87, "Pu 5f": 11, "Pu 6d": 1, "the rest": 1}, "shares_within_0.3_eV_of_the_conduction_band_bottom_percent": {"I 5p": 95, "Pu 5f": 3, "Pu 6d": 1, "the rest": 1}, "shares_of_the_highest_filled_state_percent": {"I 5p": 95, "Pu 6d": 4, "the rest": 1}, "shares_of_the_lowest_empty_state_percent": {"I 5p": 87, "Pu 5f": 11, "Pu 6d": 1, "the rest": 2}}, "ground_state": {"method": "r²SCAN+U", "program": "dft", "energy_above_hull_meV_per_atom": 142, "magnetic_order": "antiferromagnetic"}, "notes_on_the_results": {"notes": ["Part of Pu 6d lies far down, among the s bands, which pull its lower mark down to −11.7 eV, and can pull its centre too, which comes out at −3.49 eV, so neither is given as a value.", "The highest energy at which Cs 5p holds most of the states is −7.59 eV, and the next band begins 4.30 eV above that.", "The remaining notes are on the crystal's structure and ground state.", "The crystal's relaxation began in space group R-3m with 8 atoms in the primitive cell, and didn't keep that symmetry.", "The ground state's moments on plutonium are the spins alone, without the orbital moments that spin–orbit coupling brings. The real moments on plutonium, and their order, may be quite different, or they may vanish.", "The electrons with a U may settle in several states, and this is the lowest that a search found in this cell. An order of f orbitals can distort a crystal far more here than it really does."]}, "run_times": {"this_property": ["r²SCAN+U single point with density of states (16 atoms, 75 k-points, 256-point k-mesh for the density of states, spin-polarised): 5.2 min on 16 vCPUs (Intel Xeon)."]}}